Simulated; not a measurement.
{"formula": "Y8As3PS3", "space_group": "R-3m", "property": "optical response and colour of a metal", "method": {"name": "r²SCAN", "program": "dft", "known_error": "In our tests on 21 metals, its reflectance near 633 nm missed the measured one by 4 percentage points in the median, but by 19 to 28 in copper, TiN and AuAl₂, and in an earlier test by 38 in VN."}, "notes": ["The spectrum is that of independent particles, without local fields or spin–orbit coupling. The free electrons' damping isn't calculated, but taken as 0.1 eV. The transitions between bands are smeared by 0.1 eV, and their lifetimes, which would smooth peaks and dips, are left out.", "A reflectance is a flat surface's at normal incidence, and the colour is that of its mirror reflection in daylight. They and ε are means over polarisations. The film is free-standing and has that mean ε, and the sunlight is AM1.5G. The sphere is far smaller than the wavelength, and a value for a range is a mean over photon energy. The dip is the lowest clear local minimum from 390 to 750 nm, and its place is only rough.", "The lowest plasmon is taken as the first energy at which ε₁ rises through zero with an ε₂ under 2, or under 5 if that zero is sharp. The strongest peak of energy loss can lie far higher. Over 8 eV ε₁ often grazes zero, so the plasmon can be many eV wide, and another zero could have counted. Its energy hasn't been tested against measurement."], "structure": {"cell": {"a": 7.983, "c": 19.649}, "sites": [["Y", "6c", 0, 0, 0.25], ["Y", "18h", 0.1642, 0.8358, 0.081], ["As", "9d", 0.5, 0, 0.5], ["P", "3a", 0, 0, 0], ["S", "9e", 0.5, 0, 0]], "relaxed_in": "r²SCAN", "starting_structure": "a calculated one from the Alexandria database"}, "values": {"unscreened_plasma_energy_of_free_electrons_eV": 3.02, "least_unscreened_plasma_energy_over_polarisations_eV": 2.95, "polarisation_of_plasmon_and_onset": "none, as they are those of the mean ε", "lowest_plasmon_eV": 16.6, "interband_onset_eV": null, "reflectance_percent": {"450 nm": 26, "550 nm": 19, "633 nm": 23, "650 nm": 26}, "permittivity_at_633_nm": {"ε1": 0.83, "ε2": 3.9}, "dip_in_reflectance": {"wavelength_nm": 580, "reflectance_percent": 16}, "interband_ε2": {"0.5 eV": 40, "0.75 eV": 18, "1 eV": 17, "1.25 eV": 11, "1.5 eV": 6.9, "2 eV": 3.5, "3 eV": 6.0, "5 eV": 7.3}, "colour_CIELAB": {"L*": 52, "a*": 2, "b*": -10, "C*": 11}, "sunlight_absorbed_by_an_opaque_piece_percent": 57, "daylight_through_a_10_nm_film_percent": 67, "width_of_hyperbolic_range_eV": 0.0, "absorption_of_a_small_sphere_in_water_um2_per_um3": {"400 to 700 nm": 17, "700 to 1350 nm": 16}, "mean_interband_ε2_from_800_to_2500_nm": 16}, "ground_state": {"method": "r²SCAN", "program": "dft", "energy_above_hull_meV_per_atom": 28, "magnetic_order": "none"}, "notes_on_the_results": {"notes": ["The free electrons' plasma energy is 3.02 eV (3.1 across c and 2.9 along c). The mean ε₁ first rises through zero at 1.85 eV, but with an ε₂ of 4.5 that is too damped to count as a plasmon. With such a loss a zero counts only if its width is under a fifth of its energy, and this one's width is 1.07 eV. The lowest zero that is sharp, or has little loss, is the plasmon at 16.60 eV.", "Up to 8 eV, the mean ε₂ of the transitions between bands has a local peak of 7.8 at 3.7 eV. It is already over 1 at 0.3 eV, the lowest energy that is looked at, so no onset is given. A clear window, in which it stays under 1 just above the plasmon, is looked for only where the plasmon lies under 5 eV.", "At 633 nm, depending on the polarisation, it reflects 23% across c and 25% along c, a contrast of 2 points.", "Between 0.5 and 5 eV, a small sphere of it in water absorbs with its most prominent peak at 1.70 eV, where its cross-section for each volume is 31 μm² per μm³ and ε is −1.5 + 5.1i. By 5 eV that cross-section has risen further, to 42. The sphere's plasmon needs ε₁ near −3.5 and a small ε₂.", "From 6.85 eV to 7.24 eV, ε₁ is negative for one polarisation and positive for another, and that is the widest of several such stretches. But to count as hyperbolic it has to be larger in size than ε₂ in both, and no such range is 0.05 eV wide. Within that stretch it comes nearest at 6.96 eV, where ε is −0.24 + 6.3i across c and 0.40 + 6.7i along c."]}, "run_times": {"this_property": ["r²SCAN single point with independent-particle optics (15 atoms, 6×6×6 k-mesh, 220 bands, k·p interpolation between the k-points): 2.4 min on 4 vCPUs (AMD EPYC)."]}}